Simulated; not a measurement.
{"formula": "P", "space_group": "Imma", "property": "optical response and colour of a metal", "method": {"name": "r²SCAN", "program": "dft", "known_error": "In our tests on 21 metals, its reflectance near 633 nm missed the measured one by 4 percentage points in the median, but by 19 to 28 in copper, TiN and AuAl₂, and in an earlier test by 38 in VN."}, "notes": ["The spectrum is that of independent particles, without local fields or spin–orbit coupling. The free electrons' damping isn't calculated, but taken as 0.1 eV. The transitions between bands are smeared by 0.1 eV, and their lifetimes, which would smooth peaks and dips, are left out.", "A reflectance is a flat surface's at normal incidence, and the colour is that of its mirror reflection in daylight. They and ε are means over polarisations. The film is free-standing and has that mean ε, and the sunlight is AM1.5G. The sphere is far smaller than the wavelength, and a value for a range is a mean over photon energy.", "The lowest plasmon is taken as the first energy at which ε₁ rises through zero with an ε₂ under 2, or under 5 if that zero is sharp."], "caution": "The crystal's structure or ground state is in some doubt; see the notes after the results.", "values": {"unscreened_plasma_energy_of_free_electrons_eV": 4.18, "least_unscreened_plasma_energy_over_polarisations_eV": 2.11, "polarisation_of_plasmon_and_onset": "along b", "lowest_plasmon_eV": null, "interband_onset_eV": null, "reflectance_percent": {"450 nm": 62, "550 nm": 65, "633 nm": 63, "650 nm": 62}, "permittivity_at_633_nm": {"ε1": 7.5, "ε2": 36}, "interband_ε2": {"0.5 eV": 57, "0.75 eV": 51, "1 eV": 40, "1.25 eV": 36, "1.5 eV": 35, "2 eV": 37, "3 eV": 28, "5 eV": 12}, "colour_CIELAB": {"L*": 84, "a*": -1, "b*": 1, "C*": 2}, "sunlight_absorbed_by_an_opaque_piece_percent": 38, "daylight_through_a_10_nm_film_percent": 14, "width_of_hyperbolic_range_eV": 0.32, "absorption_of_a_small_sphere_in_water_um2_per_um3": {"400 to 700 nm": 6.2, "700 to 1350 nm": 1.8}, "mean_interband_ε2_from_800_to_2500_nm": 43}, "structure": {"cell": {"a": 3.4, "b": 5.05, "c": 3.734}, "sites": [["P", "4e", 0, 0.25, 0.0524]], "relaxed_in": "r²SCAN", "starting_structure": "a calculated one from the Open Quantum Materials Database"}, "ground_state": {"method": "r²SCAN", "program": "dft", "energy_above_hull_meV_per_atom": 116, "magnetic_order": "none"}, "notes_on_the_results": {"notes": ["The free electrons' plasma energy is 4.18 eV (3.2 along a, 6.1 along b and 2.1 along c). The plasmon is given for light polarised along b, where the crystal conducts best. That polarisation's ε₁ doesn't rise through zero between 0.1 and 18 eV, so it has no plasmon there.", "For light polarised along b, the ε₂ of the transitions between bands is already over 1 at 0.3 eV, the lowest energy that is looked at, so no onset is given.", "At 633 nm, by axis, ε is 25 + 39i along a, −28 + 49i along b and 26 + 20i along c. Depending on the polarisation, it reflects 60% along a, 77% along b and 51% along c, a contrast of 26 points.", "The absorption of a small sphere of it in water has no strong, clear peak between 0.5 and 5 eV, but rises to 50 μm² per μm³ by 5 eV. The sphere's plasmon needs ε₁ near −3.5 and a small ε₂.", "From 2.15 eV to 2.47 eV the crystal is hyperbolic: ε₁ is negative for one polarisation and positive for another, and in both larger in size than ε₂. The loss matters least at 2.19 eV, where ε is 11 + 39i along a, −37 + 33i along b and 24 + 22i along c. Its lower end is set by the negative ε₁, and just beyond it ε is −37 + 38i along b. Its upper end is set by the positive ε₁, and just beyond it ε is 24 + 24i along c.", "The remaining notes are on the crystal's structure and ground state.", "The crystal lies 116 meV per atom above another structure of this formula, in space group P2/c, whose strongest bonds, judged by their lengths, form layers."]}, "run_times": {"this_property": ["r²SCAN single point with independent-particle optics (2 atoms, 1,728 k-points, 864-point k-mesh for the optics, 17 bands, k·p interpolation between the k-points): 28 s on 4 vCPUs (Intel Xeon)."]}}